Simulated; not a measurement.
{"formula": "K2BaNb2O7", "space_group": "I4/mmm", "property": "Bader charges", "method": {"name": "r²SCAN, with Bader's analysis of the density", "program": "our DFT code", "known_error": "In our tests on over 100 crystals, our DFT code's and VASP's mean charges of an element differed by 0.01 e in the median, and by about 0.3 e at most, in perchlorates, where our DFT code's match a calculation with all the electrons."}, "notes": ["Sites are numbered by element in the order of the structure's list, and are given only where an element's atoms differ by 0.05 e or more.", "A Bader charge is not an oxidation state: in a salt it's usually smaller, and in an alloy it also counts how the atoms share the space.", "Our own script averages the atoms' charges, and gives any maximum of the density on a bond between two like atoms of a non-metal or metalloid to those atoms.", "The remaining notes are on the crystal's structure and ground state.", "The gap in r²SCAN is typically 20 to 30% too narrow, by our tests."], "values": {"mean_charges_e": {"K": 0.85, "Ba": 1.58, "Nb": 2.83, "O": -1.28}, "charges_of_unlike_sites_e": {"O1": -1.37, "O2": -1.2, "O3": -1.29}, "mean_basin_volumes_Å3": {"K": 19.1, "Ba": 20.6, "Nb": 9.0, "O": 14.3}}, "structure": {"cell": {"a": 4.025, "c": 21.872}, "sites": [["K", "4e", 0, 0, 0.1919], ["Ba", "2a", 0, 0, 0], ["Nb", "4e", 0, 0, 0.4006], ["O", "2b", 0, 0, 0.5], ["O", "4e", 0, 0, 0.3168], ["O", "8g", 0, 0.5, 0.0922]], "relaxed_in": "r²SCAN", "starting_structure": "a calculated one, made by putting other elements into a structure from the Materials Project or the Crystallography Open Database and relaxing it with the learned potential PET-OMat"}, "ground_state": {"method": "r²SCAN", "program": "our DFT code", "energy_above_hull_meV_per_atom": 0, "magnetic_order": "none"}, "run_times": {"this_property": ["Our DFT code, r²SCAN single point with Bader charges (12 atoms, 243 k-points): 17 s on 4 vCPUs (Intel Xeon)."]}}